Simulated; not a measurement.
{"formula": "LaCo6Ge6", "space_group": "P6/mmm", "property": "relaxed structure and formation energy", "method": {"name": "r²SCAN", "program": "dft", "known_error": "On magnetic metals in our tests, it missed measured formation enthalpies by 0.08 eV per atom and volumes by 2% on average. Its competing phases and elements may have used any of our builds. Put on one zero, their energies agreed within 0.13 meV per atom in nine of ten, but about one magnetic run in fifty ended in another state."}, "notes": ["A learned potential took the relaxation's first steps, and DFT finished it. No distortion of lower symmetry was looked for, except any that an order of spins or orbitals brings, so the crystal may be unstable against one.", "The hull is built from a list of measured and predicted phases of these elements, in the same method. Most of those were relaxed by a learned potential and then loosely by DFT, which in a few left the potential's cell as it was.", "In our tests the cohesive energies of 22 transition metals missed by 0.4 eV per atom on average, and a compound carries its elements' errors in proportion.", "The states at the Fermi level are averaged over about 0.1 eV.", "A label such as Ge1 counts that element's sites, in the structure's order.", "The formation energy is relative to double hcp La, ferromagnetic fcc Co (lower in r²SCAN than its usual form) and diamond Ge.", "Our list of phases has no other structure of this formula, so none was compared.", "r²SCAN puts the magnetic metals Cr, Fe and Co too low in energy beside many of their compounds, so one that has been made can seem unstable, most of all where that element is among its competing phases. In our tests, the formation energies of CoSb, Co₂P, Zr₂Co, HfCo₂, FeGe, FeSi and Cr₃Si lay about 0.1 to 0.2 eV per atom above measured ones, but those of Pt's alloys with Cr or Fe (CrPt₃, FePt, FePt₃ and Fe₃Pt) lay about as far below.", "r²SCAN can give a metal moments that are too large, or that the real one lacks, and can choose the wrong order."], "structure": {"cell": {"a": 5.153, "c": 7.902}, "sites": [["La", "1a", 0, 0, 0], ["Co", "6i", 0.5, 0, 0.2543], ["Ge", "2c", "1/3", "2/3", 0], ["Ge", "2d", "1/3", "2/3", 0.5], ["Ge", "2e", 0, 0, 0.3498]], "relaxed_in": "r²SCAN", "before_relaxation": {"source": "a guess, made by putting other elements into another crystal's structure, and relaxing or resizing it with learned potentials", "space_group": "P6/mmm", "cell": {"a": 5.12, "c": 7.839}, "sites": [["La", "1a", 0, 0, 0], ["Co", "6i", 0.5, 0, 0.2551], ["Ge", "2c", "1/3", "2/3", 0], ["Ge", "2d", "1/3", "2/3", 0.5], ["Ge", "2e", 0, 0, 0.3495]]}}, "values": {"formation_energy_eV_per_atom": -0.114, "energy_above_hull_meV_per_atom": 157, "cohesive_energy_eV_per_atom": 4.39, "band_gap_eV": 0.0, "states_at_fermi_level_per_eV_per_atom": 0.23, "unenhanced_sommerfeld_coefficient_mJ_per_K2_per_mol_of_atoms": 0.54, "density_g_per_cm3": 8.48, "volume_Å3_per_atom": 13.98, "magnetic_order": "antiferromagnetic", "kind_of_order_is_decided_in_this_method": true, "net_moment_μB_per_formula_unit": 0.0, "dimensions_of_bonding": 3, "is_polar": false, "nearest_neighbours_Å": {"Ge–Ge": 2.37, "Co–Ge": 2.45, "La–Ge": 2.76}, "neighbours": {"La": "8 Ge (2 at 2.76 and 6 at 2.98 Å) and 12 Co at 3.27 Å", "Co": "6 Ge (2 at 2.45, 2 at 2.50 and 2 at 2.68 Å), 4 Co at 2.58 Å and 2 La at 3.27 Å", "Ge1": "6 Co at 2.50 Å, 3 Ge at 2.98 Å and 3 La at 2.98 Å", "Ge2": "6 Co at 2.45 Å", "Ge3": "1 Ge at 2.37 Å, 6 Co at 2.68 Å and 1 La at 2.76 Å"}, "lowest_mixture_of_other_formulas": [{"formula": "CoGe", "space_group": "Pnma", "share_of_atoms": 0.615, "formation_energy_eV_per_atom": -0.104, "structure_is_by_analogy": true}, {"formula": "LaCo2Ge2", "space_group": "I4/mmm", "share_of_atoms": 0.385, "formation_energy_eV_per_atom": -0.537, "structure_is_from": "the Materials Project"}], "energy_above_that_mixture_meV_per_atom": 157}, "notes_on_the_results": {"notes": ["The relaxed crystal is itself among the listed phases, one built by analogy with a form of TmCo₆Ge₆."]}, "run_times": {"relaxation_and_ground_state": ["The learned potential PET-OMat, first guess at the structure, which DFT may not use (13 atoms): 8 s on 4 vCPUs (Intel Xeon).", "r²SCAN single point, 6 runs (13 atoms): from 12 s (75 k-points, spin-polarised) to 44 s (245 k-points, spin-polarised, light settings) on 4 vCPUs (Intel Xeon), summing to 3.0 min.", "r²SCAN single point, 14 runs (spin-polarised): from 5 s (26 atoms, 147 k-points, light settings) to 56 s (26 atoms, 144 k-points, light settings) on 16 vCPUs, summing to 5.0 min.", "r²SCAN relaxation, 7 runs (13 atoms): from 8 s (320 k-points, spin-polarised, 6 steps) to 2.9 min (245 k-points, spin-polarised, 8 steps) on 16 vCPUs, summing to 6.9 min.", "r²SCAN single point with band energies (13 atoms, 480 k-points, bands at 219 k-points, spin-polarised): 1.8 min on 16 vCPUs (AMD EPYC).", "Together these used 3.8 vCPU-hours."]}}